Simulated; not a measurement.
{"formula": "BaZn2As2", "space_group": "Pnma", "property": "relaxed structure and ground state", "method": {"name": "B3LYP", "program": "dft", "in_general": "The crystal is relaxed with density functional theory in a plane-wave PAW code, using B3LYP, a hybrid functional that was fitted to molecules, with a fifth of exact exchange, with spin. DFT starts from a learned potential's guess (PET-MAD or PET-OMat) where that lies near the starting structure, and from the starting structure too where the guess goes far. A few collinear magnetic orders are tried wherever a moment survives, and the relaxation keeps the starting symmetry unless such an order lowers it. All this is at 0 K, for perfectly ordered crystals, without zero-point energy, spin–orbit coupling, a Hubbard U or long-range dispersion forces. Here r²SCAN relaxes each crystal first and searches its magnetic orders. B3LYP then relaxes it again on a coarser k-mesh, and its energy is corrected to the usual mesh by the change that r²SCAN shows between the two. In HSE06, where we tested it, that leaves an error of about 2 meV per atom in an insulator, and up to 20 in a metal. Where both functionals give a crystal no moments and a gap of over 0.15 eV, and r²SCAN shows that the coarser mesh displaces its structure, that is corrected in the same way."}, "structure": {"cell": {"a": 10.335, "b": 4.327, "c": 11.063}, "sites": [["Ba", "4c", 0.2502, 0.25, 0.3274], ["Zn", "4c", 0.0492, 0.25, 0.6173], ["Zn", "4c", 0.1008, 0.25, 0.0537], ["As", "4c", 0.3494, 0.25, 0.0395], ["As", "4c", 0.4817, 0.25, 0.6587]], "relaxed_in": "B3LYP", "starting_structure": "a measured one from the Crystallography Open Database", "before_relaxation": {"space_group": "Pnma", "cell": {"a": 10.01, "b": 4.246, "c": 10.91}, "sites": [["Ba", "4c", 0.2465, 0.25, 0.3248], ["Zn", "4c", 0.0498, 0.25, 0.6154], ["Zn", "4c", 0.0964, 0.25, 0.05], ["As", "4c", 0.348, 0.25, 0.0386], ["As", "4c", 0.4792, 0.25, 0.6618]]}}, "values": {"volume_Å3_per_atom": 24.74, "density_g_per_cm3": 5.61, "formation_energy_eV_per_atom": -0.814, "band_gap_eV": 1.28, "least_direct_gap_eV": 1.28, "magnetic_order": "none"}, "measured": ["Measured at an unlisted temperature: a = 10.010 Å, b = 4.246 Å and c = 10.910 Å (Zeitschrift für Naturforschung B 33, 151, 1978; COD 7221354). The relaxed volume is 6.7% larger. In the measured cell, the relaxed fractional coordinates put every atom within 0.06 Å of its measured place."], "notes_on_the_results": {"notes": ["Relaxed BaZn₂As₂: space group Pnma, 20 atoms in the primitive cell, 24.74 Å³ per atom, 5.61 g/cm³", "Neighbours: Ba has 7 As (3 at 3.35, 2 at 3.52 and 2 at 3.73 Å) and 3 Zn (1 at 3.40 and 2 at 3.65 Å) [2 more As at 4.38 to 4.40 Å]. Zn1 has 4 As (2 at 2.55, 1 at 2.57 and 1 at 2.70 Å) [ZnAs₄, with angles of 96, 114 and 116°]. Zn2 has 4 As (1 at 2.57, 2 at 2.60 and 1 at 2.65 Å) [ZnAs₄ tetrahedron, angles 104 to 114°]. As1 has 4 Zn (2 at 2.55, 1 at 2.57 and 1 at 2.70 Å) and 3 Ba at 3.35 Å. As2 has 4 Zn (1 at 2.57, 2 at 2.60 and 1 at 2.65 Å) and 4 Ba (2 at 3.52 and 2 at 3.73 Å). The shortest Zn–Zn distance is 3.23 Å.", "Formation energy: −0.814 eV per atom, from bcc Ba (space group Im-3m), hcp Zn (space group P6_3/mmc) and grey As (space group R-3m).", "Magnetism: no moments.", "r²SCAN had relaxed the crystal to 23.16 Å³ per atom.", "Band gap (B3LYP): 1.28 eV, direct, at Γ. On this structure r²SCAN's gap is 0.72 eV, and direct."]}, "run_times": {"this_calculation": ["r²SCAN single point, 4 runs (20 atoms): from 18 s (20 k-points) to 40 s (96 k-points) on 4 vCPUs, summing to 1.9 min.", "r²SCAN single point (20 atoms, 96 k-points): 13 s on 16 vCPUs (Intel Xeon).", "r²SCAN relaxation (20 atoms, 40 k-points, 5 steps): 40 s on 16 vCPUs (Intel Xeon).", "B3LYP relaxation (20 atoms, 20 k-points, 5 steps): 2.8 min on 16 vCPUs (AMD EPYC).", "r²SCAN single point with band energies (20 atoms, 63 k-points, bands at 74 k-points): 18 s on 16 vCPUs (Intel Xeon).", "r²SCAN single point with band energies (20 atoms, 63 k-points, bands at 4 k-points): 23 s on 4 vCPUs (AMD EPYC).", "B3LYP single point (20 atoms, 32 k-points): 32 s on 32 vCPUs (AMD EPYC).", "Together these used 90 vCPU-minutes."]}}